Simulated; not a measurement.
{"stack_from_the_bottom_up": "Si-terminated CoSi2(111) | about 7.5 F atoms per nm² | Si-terminated CoSi2(111)", "subject": "The electrical resistance and the adhesion of a join that holds foreign atoms, such as an etch, a precursor or the air leaves, as at the floor of a via in a chip's wiring.", "series": ["Conductors on both sides of about 7.5 F atoms per nm² (what changes is the conductor)", "F between two crystals of Si-terminated CoSi2(111) (what changes is its amount)", "About 7.5 foreign atoms per nm² between two crystals of Si-terminated CoSi2(111) (what changes is their element)"], "method": {"structure": "Plane-wave PAW r²SCAN in our DFT code, at 0 K, with a smooth cutoff centred on 570 eV and no spin–orbit coupling. The slab has 131 atoms and 61 Å², with vacuum beyond it and a dipole correction. Its crystals share one plane lattice, at which each bulk was relaxed along the normal. Each lead's outer planes keep that bulk's spacing, and the upper ones move as one block. The rest was relaxed with 14 k-points in the plane and 0.2 eV of Gaussian smearing, without spin.", "search": "The learned potentials PET-MAD-XS and PET-MAD proposed forms, in 2,070 relaxations and short anneals. Those varied each crystal's translation and twin, the foreign atoms' places, those of a compound's unlike atoms, and the number of each lead's atoms at its face (by whole formula units), which come from or go to its bulk. The first, independent searches ended 0.00, 0.02, 0.07 and 0.08 J/m² over PET-MAD's lowest, and others went on from their forms, so a lower one may well exist. r²SCAN relaxed 12 forms, and the lowest that kept both leads' crystals whole is given. The faces, their orientation and the repeat were chosen, and the foreign atoms were kept at the join and from forming a gas's molecules, so their loss wasn't tried.", "resistance": "Landauer transmission at zero bias between two semi-infinite perfect crystals, from plane-wave PAW DFT in our DFT code, in r²SCAN, PBEsol and LAK (the meta-GGA of Lebeda, Aschebrock and Kümmel), all on one structure. The junction's potential comes from a slab of 221 atoms, with about 15 Å or more of each crystal, k-points that span 38 Å or more, a Gaussian smearing of 0.1 eV and no search for lower electronic states. Each crystal's potential comes from a bulk run of its own. The plane waves fade out smoothly around 570 eV in r²SCAN, 510 eV in PBEsol and 570 eV in LAK. The conductance per area, G, is averaged over the electrons' energies at 300 K, with the atoms at rest, and is summed over 82 inequivalent k-points in r²SCAN, on a fixed mesh of 16×10. With G₁ and G₂ the perfect crystals' ballistic conductances, the specific resistance is 1/G − (1/G₁ + 1/G₂)/2, a formula that takes the arriving electrons' directions to be randomised. 1 fΩ m² is 10⁻¹⁵ Ω m².", "adhesion": "The work of separation is the least that was found for a cut at the join, with the foreign atoms free to take any place on either face, so a fast crack may need more. The leads' atoms only relax after each such move, though that can rebuild a face. None comes from or goes to the bulk on parting, so the faces keep any vacancies of the join. The potentials relaxed 879 partings, and r²SCAN their best 6. Those came from two independent searches, whose works differed by 0.03 J/m² (3.7%). They tried other places for the foreign atoms only in cuts that ran among them or within about a plane of the nearest, though then from any depth, and only relaxed the other cuts. Each half keeps the stack's plane lattice, and was shaken and relaxed by r²SCAN, with no other search for reconstructions. The energies are single points with 28 k-points and 0.15 eV of smearing, extrapolated to none, each with a search for lower electronic states, which tries other magnetic orders in r²SCAN only. PBEsol and RPBE use r²SCAN's structures, scaled evenly to their own mean volume of the two leads."}, "checks_and_errors": {"resistance": "This method missed its lab check. On sharp joins of 27 pairs of elemental metals, the main method differed from the resistances measured in cold, mostly sputtered multilayers by a factor of 1.8 on average, with 16 too high, and several off by over threefold. A magnet counted by a quarter of the sum of its two spins' resistances. Without the 4 pairs that mix most in those samples the mean factor was 1.6. Where two pairs' measurements differ by over 75%, it ordered them rightly 83% of the time. Through a layer of h-BN it was many orders of magnitude under the one measurement, whose transferred sheet may not have been in clean contact. We found no usable measurement for a conducting liner, a residue or a compound's join. As a second code, SIESTA with TBtrans repeated 88 of our smaller junctions in PBEsol, on the same structures and by the same formula. Of those, 53 had a liner or residue, and 81 were drawn at random. It gave no result on 2 more. It hadn't finished 2 more. Our DFT code's whole resistance differed from SIESTA's by a median 1.9%, and by at most 17%.", "adhesion": "Works of adhesion missed our lab check, on 12 similar pairs, nearly all with Cu. Clean cells at 0 K differed from the measurements, most of which were made hot, by 99% of their size on average (10 too high).", "our_tests_of_these_stacks": "In 12 stacks, longer leads with refined k-points moved the resistance by under 4%, but by 9% through graphene. In eight, denser k-points moved the work by under 1%. The structure is far less sure. Nearly tied forms have differed twofold in resistance. In ten such joins a repeat of 1.6 to 2 times the area, with nearly the same amount, changed the resistance by a median 11% and by up to 33%. It changed the work by a median 11% and by up to 43%, except that the weakest join's doubled. Those changes include any misses of the searches. In 12 drawn at random, a search of twice the effort from another seed ended over 0.01 J/m² lower twice and higher twice, by up to 0.09 J/m² (about 4% of a typical work). ", "limits": "A join with foreign atoms is in the lowest form that was found with the conductors' faces free to rearrange, and not as a process would leave it. Leads of one conductor are aligned or twinned, so their clean join has no ordinary grain boundary and little or no resistance, whereas two conductors' has its own. The repeat is too small for wide islands. Semilocal functionals can make an oxide or a halide conduct too well."}, "layers_in_r²SCAN": {"lower CoSi2": {"crystal": "fluorite", "surface_cells": 5, "principal_strains_in_the_plane_percent": [0.0, 0.0], "strain_along_the_normal_percent": 0.0}, "F": {"atoms": {"F": 5}, "atoms_per_nm2": 8.2, "range_of_their_heights_A": 0.44}, "upper CoSi2": {"crystal": "fluorite", "surface_cells": 5, "principal_strains_in_the_plane_percent": [0.0, 0.0], "strain_along_the_normal_percent": 0.0, "least_angle_between_its_closest_rows_and_those_of_the_crystal_below_deg": 0, "orientation": "the lower lead's"}, "the_conductor's_atoms_at_the_join_beyond_two_perfect_faces": 6}, "resistance": {"by_method": {"r²SCAN": {"specific_resistance_fOhm_m2": 5.94, "conductance_per_fOhm_m2": 0.1399, "perfect_crystal's_ballistic_conductance_per_fOhm_m2": 0.828, "percent_of_channels_reflected": 83.1, "change_in_the_resistance_on_every_other_k_point_percent": -1.0}, "PBEsol": {"specific_resistance_fOhm_m2": 5.47, "conductance_per_fOhm_m2": 0.15, "perfect_crystal's_ballistic_conductance_per_fOhm_m2": 0.836, "percent_of_channels_reflected": 82.1, "change_in_the_resistance_on_every_other_k_point_percent": -1.2}, "LAK": {"specific_resistance_fOhm_m2": 6.31, "conductance_per_fOhm_m2": 0.1329, "perfect_crystal's_ballistic_conductance_per_fOhm_m2": 0.821, "percent_of_channels_reflected": 83.8, "change_in_the_resistance_on_every_other_k_point_percent": -1.0}}, "range_across_methods_as_percent_of_their_mean": 14.1, "what_it_adds_to_a_via_of_10_by_10_nm_in_r²SCAN_ohm": 59.4}, "adhesion": {"the weakest cut": {"work_of_separation_J_m2": {"r²SCAN": 0.88, "PBEsol": 1.04, "RPBE": 0.24}, "F_atoms_on_each_half": {"lower": 4, "upper": 1}, "outer_layers_of_each_relaxed_half_ending_at_its_face": {"lower": "5 Co + 5 Si (over 0.8 Å) / 2 Co / 4 Si / 4 F", "upper": "5 Si / 5 Co / 5 Si / 1 F"}, "work_functions_of_the_parted_faces_in_r²SCAN_eV": {"lower half": 5.6, "upper half": 5.48}}}, "the_last_work_in_two_codes_by_r²SCAN_on_the_relaxation's_k_points_J_m2": {"VASP": 0.89, "our DFT code": 0.88}, "other_low_forms": [{"r²SCAN_energy_over_the_given_form_J_m2": 0.056, "r²SCAN_specific_resistance_fOhm_m2": 4.06}, {"r²SCAN_energy_over_the_given_form_J_m2": 0.07, "r²SCAN_specific_resistance_fOhm_m2": 3.75}], "with_copper_for_comparison": {"Cu(111) | about 7.5 F atoms per nm² | Cu(111)": {"specific_resistance_fOhm_m2": {"r²SCAN": 1.11, "PBEsol": 1.05, "LAK": 1.14}, "work_of_separation_J_m2": {"r²SCAN": 1.47, "PBEsol": 1.47, "RPBE": 0.62}, "notes": ["On parting, 1 Cu of the leads moved by over 1 Å (up to 2.7), and the work includes whatever that rebuilding gains."]}}, "bonds_and_charges_in_r²SCAN": {"F": {"its_atoms": {"F": {"atoms": 5, "mean_bader_charge_e": -0.94}}, "their_neighbours": {"F-F": {"shortest_A": 2.3}, "F-Si": {"shortest_A": 1.64, "within_2.02_A": {"for_each_atom": 1.6, "mean_A": 1.78}}, "F-Co": {"shortest_A": 2.83}}, "the_leads'_atoms_within_its_range_of_heights": {"Si": {"atoms": 4, "mean_bader_charge_e": 0.85}}, "the_leads'_atoms_that_it_touches_beyond_that_range": {"Si": {"atoms": 5, "mean_bader_charge_e": 1.03}}}, "the leads' deeper relaxed planes": {"lower CoSi2": {"Si": {"atoms": 15, "mean_bader_charge_e": 0.58}, "Co": {"atoms": 5, "mean_bader_charge_e": -1.15}}, "upper CoSi2": {"Si": {"atoms": 15, "mean_bader_charge_e": 0.57}, "Co": {"atoms": 5, "mean_bader_charge_e": -1.16}}}, "net_bader_charge_e_per_nm2": {"F": -7.7}}, "notes": ["From the bottom up, the repeat's layers of atoms around the F are 10 Si + 5 Co (over 1.5 Å) / 2 Co / 5 F + 4 Si / 10 Si + 5 Co (over 1.6 Å), with 1.6, 0.9 and 2.4 Å between their mean heights. The plane there that the fewest bonds between the leads' atoms cross has 78% as many as in the lower crystal, counting a bond as fading from 2.37 to 2.65 Å."], "structure": {"about": "The relaxed slab. Its first 30 atoms and its next 30 are perfect crystal, which the lower and the upper lead continue.", "cell_A": [[6.5102, 0.0, 0.0], [-3.2551, 9.3966, 0.0], [0.0, 0.0, 40.0]], "atoms_A": [["Si", 2.17, 7.517, 11.103], ["Si", 5.425, 1.879, 11.103], ["Si", -1.085, 5.638, 11.103], ["Si", 2.17, 0.0, 11.103], ["Si", 2.17, 3.759, 11.103], ["Co", 1.085, 5.638, 10.336], ["Co", 4.34, 0.0, 10.336], ["Co", 4.34, 3.759, 10.336], ["Co", -2.17, 7.517, 10.336], ["Co", 1.085, 1.879, 10.336], ["Si", 3.255, 5.638, 9.569], ["Si", 0.0, 0.0, 9.569], ["Si", 0.0, 3.759, 9.569], ["Si", 0.0, 7.517, 9.569], ["Si", 3.255, 1.879, 9.569], ["Si", 4.34, 0.0, 8.034], ["Si", 4.34, 3.759, 8.034], ["Si", -2.17, 7.517, 8.034], ["Si", 1.085, 1.879, 8.034], ["Si", 1.085, 5.638, 8.034], ["Co", 0.0, 7.517, 7.267], ["Co", 3.255, 1.879, 7.267], ["Co", 3.255, 5.638, 7.267], ["Co", 0.0, 0.0, 7.267], ["Co", 0.0, 3.759, 7.267], ["Si", 2.17, 7.517, 6.5], ["Si", 5.425, 1.879, 6.5], ["Si", -1.085, 5.638, 6.5], ["Si", 2.17, 0.0, 6.5], ["Si", 2.17, 3.759, 6.5], ["Si", 1.104, 1.873, 26.74], ["Si", 1.104, 5.632, 26.74], ["Si", 4.359, -0.006, 26.74], ["Si", 4.359, 3.752, 26.74], ["Si", -2.151, 7.511, 26.74], ["Co", 5.444, 1.873, 27.507], ["Co", -1.066, 5.632, 27.507], ["Co", 2.189, -0.006, 27.507], ["Co", 2.189, 3.752, 27.507], ["Co", 2.189, 7.511, 27.507], ["Si", 0.019, 3.752, 28.275], ["Si", 0.019, 7.511, 28.275], ["Si", 3.274, 1.873, 28.275], ["Si", 3.274, 5.632, 28.275], ["Si", 0.019, -0.006, 28.275], ["Si", 2.189, -0.006, 29.809], ["Si", 2.189, 3.752, 29.809], ["Si", 2.189, 7.511, 29.809], ["Si", 5.444, 1.873, 29.809], ["Si", -1.066, 5.632, 29.809], ["Co", 0.019, -0.006, 30.576], ["Co", 0.019, 3.752, 30.576], ["Co", 0.019, 7.511, 30.576], ["Co", 3.274, 1.873, 30.576], ["Co", 3.274, 5.632, 30.576], ["Si", 1.104, 1.873, 31.344], ["Si", 1.104, 5.632, 31.344], ["Si", 4.359, -0.006, 31.344], ["Si", 4.359, 3.752, 31.344], ["Si", -2.151, 7.511, 31.344], ["Si", 4.397, 3.811, 17.102], ["Si", -2.094, 7.524, 17.141], ["Si", 1.102, 1.915, 17.075], ["Si", 1.042, 5.663, 16.86], ["Si", 0.974, 9.307, 17.156], ["Co", 3.292, 1.909, 16.645], ["Co", 3.276, 5.64, 16.661], ["Co", 6.441, 0.031, 16.733], ["Co", 0.037, 3.737, 16.408], ["Co", -0.011, 7.497, 16.18], ["Si", 5.414, 1.863, 15.641], ["Si", -1.135, 5.621, 15.66], ["Si", 2.136, 0.034, 15.761], ["Si", 2.219, 3.754, 15.616], ["Si", 2.216, 7.553, 15.746], ["Si", 3.248, 5.643, 14.185], ["Si", 6.494, 0.008, 14.228], ["Si", -0.005, 3.757, 14.116], ["Si", -0.007, 7.514, 13.988], ["Si", 3.258, 1.878, 14.196], ["Co", 2.185, 3.753, 13.403], ["Co", 2.189, 7.526, 13.459], ["Co", 5.416, 1.865, 13.412], ["Co", -1.114, 5.633, 13.397], ["Co", 2.141, 0.022, 13.473], ["Si", 4.337, 3.742, 12.625], ["Si", -2.18, 7.536, 12.617], ["Si", 1.075, 1.882, 12.632], ["Si", 1.093, 5.637, 12.629], ["Si", 4.333, 0.0, 12.629], ["Si", -1.015, 5.664, 20.861], ["Si", -1.065, 9.377, 20.883], ["Si", 2.168, 3.77, 20.553], ["Si", 2.063, 7.484, 20.837], ["Si", 5.454, 1.909, 20.542], ["Co", 3.301, 5.619, 21.234], ["Co", 3.18, 9.35, 21.258], ["Co", 0.055, 3.709, 21.378], ["Co", -0.024, 7.526, 21.633], ["Co", 3.292, 1.924, 21.253], ["Si", -2.225, 7.512, 22.138], ["Si", 1.1, 1.843, 22.13], ["Si", 1.132, 5.593, 22.169], ["Si", 4.344, 0.057, 22.161], ["Si", 4.38, 3.746, 22.139], ["Si", 0.03, 3.74, 23.696], ["Si", 0.03, 7.507, 23.836], ["Si", 3.278, 1.895, 23.642], ["Si", 3.283, 5.612, 23.638], ["Si", -0.001, -0.003, 23.646], ["Co", 4.367, 3.754, 24.426], ["Co", -2.172, 7.508, 24.418], ["Co", 1.113, 1.851, 24.41], ["Co", 1.128, 5.615, 24.448], ["Co", 4.355, 0.023, 24.444], ["Si", -1.069, 5.626, 25.208], ["Si", -1.076, 9.387, 25.212], ["Si", 2.197, 3.728, 25.201], ["Si", 2.19, 7.521, 25.212], ["Si", 5.457, 1.884, 25.202], ["F", -0.566, 5.375, 19.095], ["F", 1.799, 6.934, 19.11], ["F", -1.603, 7.48, 18.71], ["F", 1.773, 0.38, 19.154], ["Si", 3.455, 2.262, 19.013], ["Si", 0.141, 3.685, 19.104], ["Co", 2.086, 3.806, 18.041], ["Co", 5.508, 2.094, 18.1], ["Si", -0.042, 0.2, 19.004], ["Si", 3.016, 5.588, 18.984], ["F", 0.666, 8.895, 18.717]]}, "run_times": ["r²SCAN relaxation of a bulk crystal, in our DFT code (3 atoms): 5 s on 16 vCPUs (AMD EPYC).", "r²SCAN relaxation of the bulk crystals on their common plane lattice, in our DFT code (3 atoms): 7 s on 16 vCPUs (AMD EPYC).", "search for the stack's forms with the learned potentials PET-MAD-XS and PET-MAD, 7 runs (128 to 131 atoms): 1,357 to 4,726 s each on 16 vCPUs (AMD EPYC).", "r²SCAN relaxation of the stack, in our DFT code, 12 runs (128 to 134 atoms): 476 to 1,989 s each on 16 vCPUs (AMD EPYC, Intel Xeon).", "r²SCAN single point of a strained bulk crystal, in our DFT code (3 atoms): 33 s on 16 vCPUs (Intel Xeon).", "r²SCAN single point, in our DFT code, 3 runs (131 atoms): 1,622 to 2,047 s each on 32 vCPUs (AMD EPYC 9755).", "search for the weakest cut with the learned potentials PET-MAD-XS and PET-MAD, 2 runs (131 atoms): 508 to 753 s each on 16 vCPUs (AMD EPYC, Intel Xeon).", "r²SCAN relaxation of one of the parted halves, in our DFT code, 12 runs (61 to 70 atoms): 58 to 467 s each on 16 vCPUs (AMD EPYC, AMD EPYC 9R45, Intel Xeon, Intel Xeon 6975P-C, Intel Xeon Platinum 8488C).", "r²SCAN single point, in our DFT code, 2 runs (61 to 70 atoms): 481 to 989 s each on 16 vCPUs (AMD EPYC, Intel Xeon 6975P-C).", "PBEsol relaxation of a bulk crystal, in our DFT code (3 atoms): 5 s on 16 vCPUs (AMD EPYC).", "PBEsol single point, in our DFT code, 2 runs (61 to 70 atoms): 465 to 1,086 s each on 16 vCPUs (Intel Xeon, Intel Xeon Platinum 8375C).", "RPBE relaxation of a bulk crystal, in our DFT code (3 atoms): 14 s on 16 vCPUs (Intel Xeon).", "RPBE single point, in our DFT code, 2 runs (61 to 70 atoms): 503 to 875 s each on 16 vCPUs (Intel Xeon, Intel Xeon 6975P-C).", "PBEsol single point, in our DFT code (131 atoms): 41 s on one H100.", "RPBE single point, in our DFT code (131 atoms): 44 s on one H100.", "r²SCAN transmission in our DFT code, 3 runs (221 atoms): 82 to 94 s each on one H100.", "PBEsol transmission in our DFT code (221 atoms): 74 s on one H100.", "LAK transmission in our DFT code (221 atoms): 87 s on one H100."]}